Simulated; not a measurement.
{"formula": "BaSrCaMgSi2O8", "space_group": "P3m1", "property": "dielectric response", "method": {"name": "r²SCAN perturbation theory, at 0 K", "program": "dft", "known_error": "In our tests against measurements, in r²SCAN, electronic permittivities of main-group and closed-shell compounds were typically 4% too high (65 crystals)."}, "notes": ["The indices and the reflectance, at normal incidence, hold well below the gap and above the vibrations, and the polarisability is by Clausius and Mossotti's relation. A single permittivity is a mean over directions, and the single index and the reflectance follow from the mean electronic permittivity. The principal indices are listed lowest first, and the birefringence is their spread.", "Tensors have x along a and y in the plane of a and b, and a Born tensor is that of the atom at its site's listed position, with a row for each direction of the field. An element's sites are numbered in the structure's order.", "The listed frequencies are harmonic, at Γ and transverse, with each degenerate set given once, and a negative one is imaginary. Stability away from Γ wasn't calculated.", "The remaining notes are on the crystal's structure and ground state.", "The gap in r²SCAN is typically 20 to 30% too narrow, by our tests."], "values": {"static_permittivity": null, "electronic_permittivity": 3.16, "ionic_permittivity": null, "refractive_index": 1.78, "principal_refractive_indices": [1.763, 1.763, 1.806], "birefringence": 0.044, "reflectance_below_the_gap": 0.078, "electronic_polarisability_Å3_per_formula_unit": 17.8, "static_permittivity_tensor": null, "electronic_permittivity_tensor": [[3.11, 0, 0], [0, 3.11, 0], [0, 0, 3.26]], "born_charges_e": [{"site": "Ba", "mean": 2.7, "tensor": [[2.65, 0, 0], [0, 2.65, 0], [0, 0, 2.82]]}, {"site": "Sr", "mean": 2.54, "tensor": [[2.41, 0, 0], [0, 2.41, 0], [0, 0, 2.78]]}, {"site": "Ca", "mean": 2.55, "tensor": [[2.43, 0, 0], [0, 2.43, 0], [0, 0, 2.8]]}, {"site": "Mg", "mean": 2.23, "tensor": [[2.19, 0, 0], [0, 2.19, 0], [0, 0, 2.3]]}, {"site": "Si1", "mean": 2.88, "tensor": [[2.78, 0, 0], [0, 2.78, 0], [0, 0, 3.09]]}, {"site": "Si2", "mean": 2.9, "tensor": [[2.82, 0, 0], [0, 2.82, 0], [0, 0, 3.07]]}, {"site": "O1", "mean": -1.93, "tensor": [[-1.56, 0, 0], [0, -1.56, 0], [0, 0, -2.67]]}, {"site": "O2", "mean": -1.95, "tensor": [[-1.57, 0, 0], [0, -1.57, 0], [0, 0, -2.71]]}, {"site": "O3", "mean": -1.99, "tensor": [[-2.19, 0.31, -0.15], [0.31, -1.84, 0.09], [-0.15, 0.09, -1.94]]}, {"site": "O4", "mean": -1.99, "tensor": [[-2.19, 0.26, -0.18], [0.26, -1.88, 0.1], [-0.18, 0.1, -1.89]]}], "infrared_active_frequencies_cm-1": [66, 86, 124, 148, 152, 172, 189, 224, 224, 304, 338, 373, 376, 390, 505, 511, 514, 566, 880, 881, 894, 902, 978, 1031], "permittivity_that_each_adds": null, "other_optical_frequencies_cm-1": [-136, 157], "highest_polar_longitudinal_frequency_cm-1": 1087}, "structure": {"cell": {"a": 5.463, "c": 6.908}, "sites": [["Ba", "1a", 0, 0, 0], ["Sr", "1b", "1/3", "2/3", 0.3441], ["Ca", "1c", "2/3", "1/3", 0.6645], ["Mg", "1a", 0, 0, 0.5009], ["Si", "1b", "1/3", "2/3", 0.7739], ["Si", "1c", "2/3", "1/3", 0.2262], ["O", "1b", "1/3", "2/3", 0.0046], ["O", "1c", "2/3", "1/3", 0.9923], ["O", "3d", 0.1747, 0.8253, 0.6783], ["O", "3d", 0.8247, 0.1753, 0.3231]], "relaxed_in": "r²SCAN", "starting_structure": "a calculated one from the Materials Project"}, "ground_state": {"method": "r²SCAN", "program": "dft", "energy_above_hull_meV_per_atom": 14, "magnetic_order": "none"}, "notes_on_the_results": {"notes": ["The static permittivity is too unsure to count as a result. A vibration at Γ is imaginary, at 136i cm⁻¹, so in r²SCAN the crystal would distort, unless zero-point motion or heat holds it. The ions' response holds only at a minimum. Moving the atoms along the vibration at 136i cm⁻¹ would lower the space group to P3. As calculated, the static permittivity would be 33.7 in the plane of a and b and 10.0 along c, with a mean of 25.8.", "The lowest optical vibration's kinetic energy is 100% O, and the highest one's 56% O and 44% Si.", "By site, the lowest vibration's kinetic energy is 92% O3."]}, "run_times": {"this_property": ["r²SCAN DFPT Γ-point phonons, permittivity and Born charges with their ground state (14 atoms, 72 k-points, further k-points of its own for the field's response): 17 s on 16 vCPUs (AMD EPYC)."]}}